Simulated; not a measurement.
{"formula": "Ni2Al2Se5", "space_group": "P-3m1", "property": "magnetic ground state among collinear orders", "method": {"name": "r²SCAN+rVV10", "program": "dft", "known_error": "On insulators without a U in our tests, it told rightly whether a magnet has a net moment or is an antiferromagnet in 124 of 135, missed measured ordered moments by 0.4 μB on average, and gave an order to 9 of 22 that really have none. Its competing phases and elements may have used any of our builds. Put on one zero, their energies agreed within 0.13 meV per atom in nine of ten, but about one magnetic run in fifty ended in another state."}, "notes": ["The moments are spins alone, and a site's is that within a sphere whose radius is about 0.4 of its atom's shortest bond.", "A label such as Se3 counts that element's sites, in the structure's order.", "r²SCAN's large moments can open a gap in a chalcogenide or pnictide of Fe, Co or Ni that is really a metal, as FeSe is, though a real gap may also be over twice as wide."], "caution": "Some of these results are doubtful; see the notes after them.", "values": {"magnetic_order": "antiferromagnetic", "kind_of_order_is_decided_in_this_method": true, "net_moment_μB_per_formula_unit": 0.0, "site_moments_μB": {"Ni": [1.28, -1.28], "Se3": [0.11, -0.11]}, "list_of_orders": [{"order": "spins opposed in all of the Ni–Ni pairs at 3.64 Å, all at 5.22 Å and none at 12.79 Å", "energy_meV_per_magnetic_atom": -219}, {"order": "the ground state's order (spins opposed in all of the Ni–Ni pairs at 3.64 Å, all at 5.22 Å and all at 12.79 Å)", "energy_meV_per_magnetic_atom": -219}, {"order": "spins opposed in 1/3 of the Ni–Ni pairs at 3.64 Å, all at 5.22 Å and 2/3 at 12.79 Å", "energy_meV_per_magnetic_atom": -213}, {"order": "spins opposed in 2/3 of the Ni–Ni pairs at 3.64 Å, none at 5.22 Å and 1/3 at 12.79 Å", "energy_meV_per_magnetic_atom": -11.0}, {"order": "parallel spins", "energy_meV_per_magnetic_atom": 0}]}, "structure": {"cell": {"a": 3.743, "c": 15.539}, "sites": [["Ni", "2d", "1/3", "2/3", 0.0943], ["Al", "2d", "1/3", "2/3", 0.6805], ["Se", "1a", 0, 0, 0], ["Se", "2d", "1/3", "2/3", 0.3914], ["Se", "2d", "1/3", "2/3", 0.8292]], "relaxed_in": "r²SCAN+rVV10", "starting_structure": "a calculated one from the Alexandria database"}, "ground_state": {"method": "r²SCAN+rVV10", "program": "dft", "energy_above_hull_meV_per_atom": 23}, "notes_on_the_results": {"notes": ["By their coarse meshes of k-points, the list's energies can be several meV off.", "Spins are opposed in all of the Ni–Ni pairs at 3.64 Å and in none at 3.74 Å. The spins form alternating (001) layers, 2.9 to 12.6 Å apart. The pairs that Se bridges at over 140° are Ni–Se–Ni at 5.22 Å (180°), all opposed.", "This is the lowest state found from 16 collinear starts. The list's distances and energies, per Ni, are from rougher runs with fewer k-points, on one structure close to the final one. With the two compared states relaxed and with the full k-points, this state lies 208 meV per Ni below parallel spins. The list leaves out further states, from −0.1 up. In the list, the state at −11.0 is a metal."]}}